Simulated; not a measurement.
{"step": "SiH2SiH2SiH2* → SiH2SiH2* + SiH2*", "face": "Mo₅Si₃(110)", "about": "Part of a network of reactions for the thermal atomic layer deposition of Mo5Si3 on itself. The slab was cut from the crystal at rev-vdW-DF2's lattice (a = 9.661, c = 4.905 Å), and is 6.8 Å thick, with its lowest 39% of atoms held and Si outermost. In rev-vdW-DF2 it had the lowest surface energy of 18 endings of 3 low-index faces that aren't polar, each in its smallest cell, at chemical potentials midway between those of the film's equilibria with its two neighbouring solids. In rev-vdW-DF2's tests of this slab with Cl, CO and an adatom, a finer k-mesh than the energies' moved an energy of adsorption by up to 0.01 eV (0.7%), a wider cell (where the site was the same) by 0.010 eV (0.5%), and more held layers by 0.11 eV (5.8%), where the percentages are of those energies' mean size.", "method": "Plane-wave PAW DFT in our DFT code. rev-vdW-DF2 made the structures and vibrations, from starts that learned potentials proposed, and r²SCAN+rVV10, optB88-vdW and RPBE are single points on those structures. optB88-vdW is close kin to rev-vdW-DF2, so their agreement shows little, and RPBE has no dispersion, so it binds large fragments too weakly. A star marks what is adsorbed. Each fragment is alone in its cell on a clean face, where a film that grows is crowded and rough. Energies are electronic, with no zero-point energy unless they say so. The slab is Mo30Si24, with its lowest 21 atoms held, in a cell of 1.01 nm² by 22.5 Å, with a dipole correction. Its k-mesh is 2×2 shifted for structures and 3×3 for energies, which are extrapolated from a Gaussian smearing of 0.2 eV. Each energy had a search for lower electronic states. rev-vdW-DF2's also tested for a magnet, and the other methods have spin only where it found one. Wavenumbers are with the slab held still, so by the reduced mass the stretch of a bond to one of its atoms is too low, by up to about half where that atom is much the lighter. Reactants and products are each at their lowest found, and apart, from runs that aren't among those timed here. Atoms count as bonded within 1.22 times the sum of their covalent radii plus 0.1 Å, and hollows of different stacking aren't told apart.", "search": "The learned potential PET-MAD began 18 scans and 40 guesses with the bonds half made, and refined the lowest, which it also tried at 24 other places. Another learned potential climbed from 32 copies of the lowest tops. DFT tried 2 of the lowest paths, and a lower one may exist. Moves between sites and conformers are taken to be faster than the step. One calculator jumped between all these structures, which is the likely cause of any warning on its trajectory's energy.", "known_errors": ["Against 15 barriers of small molecules on Ru, Rh, Ir and NiAl, derived from measurements (three are those of functionals that match molecular beams, one of them RPBE), the mean absolute error was 0.41 eV (46% of the mean size) in rev-vdW-DF2, 0.50 (55%) in r²SCAN+rVV10, 0.35 (39%) in optB88-vdW and 0.16 (18%) in RPBE. On average rev-vdW-DF2 put the 7 from the gas 0.56 eV (77%) too low, the 5 splittings on the surface 0.29 eV (31%) too low and the 3 recombinations 0.28 eV (22%) too high. In rev-vdW-DF2, 29 differences between them of over 0.2 eV (0.87 on average) were 58% off, and 86% had the right sign. So rev-vdW-DF2 missed our pass mark (0.2 eV and 25%, with differences under 50% off and 85% right in sign). RPBE met it. Trends between faces are barely tested. No measured case had a halogen, a precursor or a large ligand, or was on Mo or a silicide.", "A random 162 steps were searched again on PET-MAD alone, about three times as hard and from another seed. In rev-vdW-DF2 its top was over 0.1 eV lower (about 14% of a typical barrier) in 24, and that much higher in 11. Only 10 of the lower ones were converged saddles that lead to the products, and those were at most 0.5 eV lower.", "As a test of the program alone, VASP made r²SCAN+rVV10 single points on the same structures for 1099 steps of smaller fragments without spin. Its barriers differed from our DFT code's by a mean 0.004 eV (0.6% of their mean size), and by at most 0.03."], "outcome": "The top is a saddle that was converged on DFT's forces, with a negative curvature along its mode. DFT relaxations from its two sides gave the structures before and after it. Those could stop at 0.05 eV/Å, so either may be a shelf and no true minimum.", "top_above_the_reactants_eV": {"rev-vdW-DF2": 0.85, "r²SCAN+rVV10": 0.76, "optB88-vdW": 1.05, "RPBE": 0.92, "range": "0.29 eV, 32% of their mean size (0.29 eV without RPBE)"}, "reaction_energy_eV": {"rev-vdW-DF2": 0.22, "r²SCAN+rVV10": 0.21, "optB88-vdW": 0.24, "RPBE": 0.21, "range": "0.03 eV, 14% of their mean size (0.03 eV without RPBE)", "signs": "agree"}, "rates": {"about": "By transition-state theory, at kT/h over the highest in free energy of the top and the two sides, with no tunnelling, diffusion or count of equivalent paths. Where two fragments meet, a constant is per site, and is to be multiplied by both coverages. The adsorbate's atoms vibrate harmonically on a rigid slab, with imaginary modes and those under 50 cm⁻¹ raised to that, which understates the entropy of what is loosely bound.", "°C": [200, 300, 400], "forward": {"rev-vdW-DF2_zero_point_change_to_the_top_eV": -0.05, "rev-vdW-DF2_prefactor_over_the_top_at_300_°C_per_s": "2.9e+12", "log10_rate_constant_per_s": {"rev-vdW-DF2": [3.9, 5.5, 6.5], "r²SCAN+rVV10": [4.9, 6.2, 7.2], "optB88-vdW": [1.7, 3.7, 5.0], "RPBE": [3.2, 4.9, 6.0], "range": [3.2, 2.5, 2.2], "range_without_RPBE": [3.2, 2.5, 2.2]}}, "backward": {"rev-vdW-DF2_zero_point_change_to_the_top_eV": -0.04, "rev-vdW-DF2_prefactor_over_the_top_at_300_°C_per_s": "9.9e+11", "log10_rate_constant_per_s": {"rev-vdW-DF2": [5.7, 6.8, 7.6], "r²SCAN+rVV10": [6.6, 7.5, 8.2], "optB88-vdW": [3.7, 5.1, 6.2], "RPBE": [4.8, 6.1, 6.9], "range": [2.9, 2.4, 2.0], "range_without_RPBE": [2.9, 2.4, 2.0]}}}, "in_rev-vdW-DF2": {"apart": {"SiH2SiH2SiH2*": "Si to 2 Mo (×2); H to 1 Mo (×2)", "SiH2*": "Si to 2 Mo", "SiH2SiH2*": "Si to 1 Mo and 1 Si; Si to 2 Mo"}, "along_the_path": {"before": {"eV_against_the_top_on_the_structures_mesh": -0.09, "parting_Si1–Si4_Å": 2.55, "bonded": "Si to 2 Mo and 1 Si (×2); H to 1 Mo (×2); Si to 1 Mo and 1 Si"}, "top": {"eV_against_the_top_on_the_structures_mesh": 0.0, "parting_Si1–Si4_Å": 2.85, "bonded": "Si to 2 Mo and 1 Si (×2); H to 1 Mo (×2); Si to 1 Mo and 1 Si"}, "after": {"eV_against_the_top_on_the_structures_mesh": -0.05, "parting_Si1–Si4_Å": 3.27, "bonded": "Si to 2 Mo and 1 Si (×2); H to 1 Mo (×2); Si to 1 Mo and 1 Si"}}, "at_the_top": {"bonds_to_the_slab_Å": {"Si1–Mo(s)": [2.46, 2.64], "Si1–Si(s)": [2.49], "H3–Mo(s)": [1.84], "Si4–Si(s)": [2.46], "Si4–Mo(s)": [2.51, 2.54], "H5–Mo(s)": [1.78], "Si7–Si(s)": [2.29], "Si7–Mo(s)": [2.64]}, "own_bonds_Å": {"Si1–H2": 1.5, "Si1–H3": 1.65, "Si1–Si4": 2.85, "Si4–H5": 1.74, "Si4–H6": 1.5, "Si4–Si7": 2.67, "Si7–H8": 1.5, "Si7–H9": 1.5}, "bader_charge_e": -0.42, "bader_charges_e": {"Si1": 0.93, "H2": -0.6, "H3": -0.55, "Si4": 0.82, "H5": -0.47, "H6": -0.59, "Si7": 1.32, "H8": -0.64, "H9": -0.63}, "work_function_eV": {"clean": 4.92, "with_it": 4.54}, "d_band_centre_of_the_bonded_atoms_when_clean_eV": -0.32, "largest_move_of_a_slab_atom_Å": 0.18, "wavenumbers_cm-1": "90 122 152 177 212 236 271 315 334 379 459 479 495 511 520 536 582 615 891 1018 1366 1450 1621 2060 2074 2084 2128", "structure_Å": "Si1 0.00 0.00 1.01; H2 -0.02 0.05 2.51; H3 -1.50 -0.70 0.95; Si4 1.91 -2.12 1.01; H5 1.93 -3.86 0.91; H6 1.73 -2.24 2.50; Si7 4.50 -1.99 1.61; H8 4.20 -1.08 2.76; H9 4.84 -3.36 2.12; Si(s) 0.87 -1.18 -1.01; Mo(s) 0.05 1.52 -0.93; Mo(s) -1.79 -0.52 -0.86; Mo(s) 3.56 -1.76 -0.84; Mo(s) 1.67 -3.84 -0.85; Si(s) 5.99 -1.09 0.11"}}, "doubts": ["Some of these results are doubtful; see the notes after them."], "notes_on_the_results": {"doubts": ["On a rigid slab the saddle has no imaginary mode, so its lowest one is left out of the rates."]}, "run_times": ["a search for a fragment's poses with the learned potential PET-MAD (63 atoms): 492 s on 16 vCPUs (Intel Xeon).", "a search for a step's saddles with the learned potential PET-MAD (63 atoms): 1,014 s on 16 vCPUs (Intel Xeon).", "rev-vdW-DF2 search for a saddle and its ends in our DFT code, with the learned potential PET-MAD choosing the steps (63 atoms): 313 s on 16 vCPUs (AMD EPYC).", "rev-vdW-DF2 relaxation of a slab in our DFT code (54 atoms): 20 s on 16 vCPUs (AMD EPYC).", "rev-vdW-DF2 single point on a slab in our DFT code, with a search for lower electronic states, 3 runs (54 to 63 atoms): 14 to 251 s each on 16 vCPUs (AMD EPYC, Intel Xeon).", "r²SCAN+rVV10 single point on a slab in our DFT code, with a search for lower electronic states, 2 runs (54 to 63 atoms): 60 to 105 s each on 16 vCPUs (AMD EPYC, Intel Xeon).", "optB88-vdW single point on a slab in our DFT code, with a search for lower electronic states, 2 runs (54 to 63 atoms): 19 to 32 s each on 16 vCPUs (AMD EPYC).", "RPBE single point on a slab in our DFT code, with a search for lower electronic states, 2 runs (54 to 63 atoms): 16 to 36 s each on 16 vCPUs (AMD EPYC, Intel Xeon).", "searches for saddles and their ends with a learned potential, and not DFT (63 atoms): 17 s on one shared H100.", "rev-vdW-DF2 force constants of an adsorbate by finite differences in our DFT code, 2 runs (63 atoms): 162 to 295 s each on 16 vCPUs (AMD EPYC)."]}